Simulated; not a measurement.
{"formula": "LaNi2PtB", "space_group": "Imma", "property": "Bader charges", "method": {"name": "r²SCAN, with Bader's analysis of the density", "program": "our DFT code", "known_error": "In our tests on over 100 crystals, our DFT code's and VASP's mean charges of an element differed by 0.01 e in the median, and by about 0.3 e at most, in perchlorates, where our DFT code's match a calculation with all the electrons."}, "notes": ["A Bader charge is not an oxidation state: in a salt it's usually smaller, and in an alloy it also counts how the atoms share the space.", "Our own script averages the atoms' charges, and gives any maximum of the density on a bond between two like atoms of a non-metal or metalloid to those atoms.", "Electrons between the atoms, as in an electride, count as an atom's unless the density has a maximum there.", "The values leave out spin–orbit coupling."], "values": {"mean_charges_e": {"La": 1.6, "Ni": -0.22, "Pt": -1.01, "B": -0.15}, "mean_basin_volumes_Å3": {"La": 21.2, "Ni": 13.5, "Pt": 22.5, "B": 7.7}}, "structure": {"cell": {"a": 4.959, "b": 7.298, "c": 8.658}, "sites": [["La", "4e", 0, 0.25, 0.428], ["Ni", "8g", 0.25, 0.5779, 0.25], ["Pt", "4a", 0, 0, 0], ["B", "4e", 0, 0.25, 0.8566]], "relaxed_in": "r²SCAN", "starting_structure": "a calculated one, made by putting other elements into a structure from the Materials Project or the Crystallography Open Database and relaxing it with the learned potential PET-OMat"}, "ground_state": {"method": "r²SCAN", "program": "our DFT code", "energy_above_hull_meV_per_atom": 43, "magnetic_order": "none"}, "run_times": {"this_property": ["Our DFT code, r²SCAN single point with Bader charges (10 atoms, 576 k-points): 42 s on 4 vCPUs (AMD EPYC)."]}}